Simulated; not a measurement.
{"formula": "Al2(PO4)(OH)3", "space_group": "C2/m", "property": "elastic stiffness", "method": {"name": "r²SCAN, from the stresses under small strains with the atoms relaxed, at 0 K", "program": "dft", "known_error": "In our tests of r²SCAN on semiconductors and insulators without moments, the bulk modulus was typically 6% from the measured one (167 crystals), and the shear modulus 4%, mostly too high (57)."}, "notes": ["The remaining notes are on the crystal's structure and ground state.", "The gap in r²SCAN is typically 20 to 30% too narrow, by our tests."], "caution": "Some of these results are doubtful; see the notes after them.", "values": {"bulk_modulus_GPa": null, "shear_modulus_GPa": null, "young_modulus_GPa": null, "poisson_ratio": null, "elastically_stable": null, "elastic_constants_GPa": null, "density_g_per_cm3": 2.68}, "measured": ["Measured: density 2.7 g/cm³ (augelite, from specific gravity).", "Measured: density 2.7 g/cm³ (augelite).", "Measured: density 2.68 g/cm³ (augelite)."], "structure": {"cell": {"a": 13.173, "b": 8.016, "c": 5.071, "beta": 112.35}, "sites": [["Al", "4g", 0, 0.1989, 0], ["Al", "4i", 0.1868, 0, 0.9735], ["H", "4i", 0.1309, 0, 0.3977], ["H", "8j", 0.1037, 0.2497, 0.6786], ["P", "4i", 0.3508, 0, 0.6226], ["O", "4i", 0.0864, 0, 0.1949], ["O", "4i", 0.2549, 0, 0.7244], ["O", "4i", 0.3028, 0, 0.2943], ["O", "8j", 0.0801, 0.3423, 0.2855], ["O", "8j", 0.105, 0.1813, 0.8367]], "relaxed_in": "r²SCAN", "starting_structure": "a calculated one from the Materials Project"}, "ground_state": {"method": "r²SCAN", "program": "dft", "energy_above_hull_meV_per_atom": 0, "magnetic_order": "none"}, "notes_on_the_results": {"notes": ["A strain of about 1% moves atoms by up to 0.32 Å, too far for the stresses to be taken as linear in it, so there are no reliable elastic constants. The crystal is very soft along that motion, or unstable. Atoms of the site H2, counting that element's sites in the structure's order, move furthest, one of them roughly along [1−22], under the strain ε₂ = −1%, ε₄ = +1.5% (x along a and y in the plane of a and b).", "A linear fit to the stresses all the same gives, in GPa, C₁₁ = 158, C₁₂ = 61.0, C₁₃ = 66.8, C₂₂ = 144, C₂₃ = 46.0, C₃₃ = 168, C₄₄ = −2.3, C₅₅ = 53.4, C₆₆ = 29.1, C₁₅ = 3.3, C₂₅ = 0.5, C₃₅ = 6.4, C₄₆ = 47.7 (atoms relaxed under strains of about 1%, x along a and y in the plane of a and b). By those the crystal would be mechanically unstable. These numbers may be far off, and don't count as results."]}, "run_times": {"this_property": ["r²SCAN relaxation in a fixed cell for the elastic constants, 8 runs (26 atoms, 72 k-points): from 13 s (6 steps) to 43 s (12 steps) on 16 vCPUs (AMD EPYC), summing to 3.3 min."]}}